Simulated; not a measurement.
{"formula": "PbTe", "space_group": "Fm-3m", "property": "point defect", "of": {"defect": "I on Te's site"}, "method": {"name": "r²SCAN+rVV10 supercell at one k-point, searched from several starting structures in PBEsol, corrected for its size, and set against HSE06's band edges", "program": "VASP 6.6.1, with our DFT code for the band edges and the permittivity, and pydefect 0.10.1 for the correction", "known_error": "Twenty donors' levels were 0.15 eV from measured ones on average, but the seven deeper than 0.1 eV were 0.4 off and the worst 1.4; formation energies were 0.5 eV off for Schottky and Frenkel pairs, nearly all in halides, and a like calculation of neutral oxygen vacancies was 0.8 eV off."}, "notes": ["Charges from +1 to −1 were calculated, in a supercell of 54 atoms whose images lie 13.8 Å apart. There, at one mean-value k-point, away from Γ, VASP relaxed nine defect structures with PBEsol, and then, with r²SCAN+rVV10, the best at each charge that the defect held. A relaxation stops, often at its first step in the second functional, once it is predicted to gain under 4 meV more in the first or 8 meV in the second, and that gain is counted. One that runs out of steps may have up to 50 meV left. The size correction (after Kumagai and Oba) uses a static permittivity of over 200.", "Only the nearest neighbours are listed, so longer bonds may be left out.", "The remaining notes are on the crystal's structure and ground state.", "The ground state's two gaps alone don't show whether spin–orbit coupling has inverted the bands.", "Without spin–orbit coupling, the gap in r²SCAN+rVV10 of a compound of Pb, Bi or Po can be far wider than the real one, as it is in PbTe and Bi₂Te₃.", "With spin–orbit coupling a gap in r²SCAN+rVV10 is usually too narrow, unless the bands are inverted, so it needn't be nearer the real one than the gap without."], "caution": "Some of these results are doubtful; see the notes after them.", "structure": {"cell": {"a": 6.491}, "sites": [["Pb", "4a", 0, 0, 0], ["Te", "4b", 0.5, 0.5, 0.5]], "relaxed_in": "r²SCAN+rVV10", "starting_structure": "a calculated one from the Materials Project"}, "values": {"host_band_gap_eV": 1.15, "stable_charges": [1, 0], "transition_levels": [{"charges": "+1/0", "above_valence_band_eV": 1.15, "below_conduction_band_eV": 0.0, "kind": "shallow donor"}], "formation_energy_with_fermi_level_at_valence_band_top_eV": {"+1": -0.64, "0": 0.51}, "formation_energy_with_fermi_level_in_mid_gap_eV": -0.06, "growth_for_these_energies": {"favours_the_defect": "most", "chemical_potentials_from_elements_at_0_K_eV": {"I": -1.1, "Te": -0.98}, "in_equilibrium_with": ["elemental Pb", "solid PbI₂ from the Materials Project"]}}, "ground_state": {"method": "r²SCAN+rVV10", "program": "our DFT code", "energy_above_hull_meV_per_atom": 0, "magnetic_order": "none"}, "notes_on_the_results": {"notes": ["Aligned by the mean electrostatic potential, HSE06's valence-band top lies 0.13 eV below r²SCAN+rVV10's, and its conduction-band bottom 0.01 eV above r²SCAN+rVV10's, whose gap is 1.02 eV with the supercell's settings. These values leave out spin–orbit coupling, which narrows the ground state's gap by 0.93 eV. Unless it is said below, a deep level stays put while those edges move, so its depth changes by that edge's shift.", "The level (+1/0) is shallow: no deeper state of its electron was found by a search that began in PBEsol, and a hydrogen-like model with a calculated band mass of 0.18 free-electron masses binds it by under 0.01 eV.", "At a charge of +1, it has 6 Pb at 3.41 Å, where Te had 6 Pb at 3.25 Å.", "At a charge of −1 the extra electrons spread widely from each of the search's usual starting structures that settled in PBEsol, whose conduction band lies too low. So three distorted starting structures were relaxed again at a k-point where that band lies 0.48 eV higher. None gave a settled structure with those electrons localised in the gap. A DX centre isn't ruled out.", "I₂ is taken as no richer than at 1000 K and 1 bar, and all else is at 0 K. With the Fermi level less than 0.64 eV above the valence-band top its energy is below zero, so it would form until it had pushed the Fermi level back.", "The remaining notes are on the crystal's structure and ground state.", "The crystal's relaxation moved far from the starting structure.", "The crystal's relaxation began in space group Pnma with 8 atoms in the primitive cell, and ended within 0.03 Å of the higher symmetry of space group Fm-3m."]}, "run_times": {"this_property": ["Our DFT code, r²SCAN single point, 2 runs (2 atoms): 3 s (8×8×8 k-mesh) and 6 s (5×5×5 k-mesh) on 4 vCPUs (Intel Xeon).", "Our DFT code, r²SCAN single point with band energies, 3 runs (2 atoms): from 3 s (5×5×5 k-mesh, bands at 47 k-points) to 6 s (5×5×5 k-mesh, bands at 13 k-points) on 4 vCPUs, summing to 13 s.", "Our DFT code, HSE06 single point with band energies (2 atoms, 6×6×6 k-mesh, bands at 1 k-point): 8 s on 16 vCPUs (AMD EPYC).", "Our DFT code, r²SCAN DFPT Γ-point phonons, permittivity and Born charges with their ground state (2 atoms, 7×7×7 k-mesh, 11×11×11 k-mesh for the density and further k-points of its own for the field's response): 46 s on 4 vCPUs (AMD EPYC).", "Our DFT code, r²SCAN DFPT Γ-point phonons with their ground state (2 atoms, 11×11×11 k-mesh): 12 s on 4 vCPUs (AMD EPYC).", "pydefect, finite-size charge corrections, 8 runs: 3 to 4 s each on 4 vCPUs (AMD EPYC), summing to 26 s.", "Its runs, timed or not, include those on the perfect crystal, and any on an element, but not those behind its hull of competing phases."]}}